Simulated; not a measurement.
{"formula": "CuAu4Zn5", "space_group": "P4/mmm", "property": "orbital make-up of the electronic states", "method": {"name": "r²SCAN, with Löwdin's projections of the states", "program": "our DFT code", "known_error": "In our tests on 61 crystals, our DFT code and VASP agreed within 0.05 eV on a centre and 1 point on a share nine times in ten, but another choice of orbitals often changes a share by 10 to 60% of itself, and typically moves a centre by 0.1 eV, or by 0.3 for an early metal's d and 0.7 for a metal's p."}, "notes": ["Our DFT code projects the states on free atoms' orbitals, made orthogonal by Löwdin's method, and our own script averages over energy, so counts and shares are approximate.", "A shell's centre is the mean energy of the middle 80% of its filled states, over all its element's atoms, and its marks are the means around their 10% and 90% points. Its count includes its share of the bonds, so a formally empty shell has one too.", "In our tests against measurement (in arXiv:1505.05245 and arXiv:2007.11150), r²SCAN put the d states of Zn and Cd 1.6 to 3.2 eV too high.", "Energies are from the Fermi level, and states are counted down to −12 eV, or −17 for Zn 3d. A shell may have gaps between its marks, so its centre is a mean and needn't be a level. Weight in a distant band can pull a mark far out, and the centre too.", "Densities of states are of both spins, and are converged to about 5%, except beside narrow peaks and in dips. Those at the Fermi level are averaged over about 0.1 eV, so beside a steep edge they take in its tail.", "These states are calculated without spin–orbit coupling, which would split Au 5d."], "caution": "Some of these results are doubtful; see the notes after them.", "structure": {"cell": {"a": 3.138, "c": 15.232}, "sites": [["Cu", "1a", 0, 0, 0], ["Au", "2g", 0, 0, 0.1881], ["Au", "2g", 0, 0, 0.3961], ["Zn", "1d", 0.5, 0.5, 0.5], ["Zn", "2h", 0.5, 0.5, 0.0861], ["Zn", "2h", 0.5, 0.5, 0.2927]], "relaxed_in": "r²SCAN", "starting_structure": "a calculated one from the Alexandria database"}, "values": {"filled_shells": {"Cu 3d": {"electrons_per_atom": 9.8, "centre_eV": -3.34, "lower_mark_eV": -4.5, "upper_mark_eV": -2.6}, "Au 5d": {"electrons_per_atom": 9.8, "centre_eV": -5.16, "lower_mark_eV": -7.3, "upper_mark_eV": -3.7}, "Zn 3d": {"electrons_per_atom": 10.0, "centre_eV": -7.89, "lower_mark_eV": -8.3, "upper_mark_eV": -6.9}}, "states_at_the_fermi_level_per_eV_per_atom": 0.23, "mean_states_per_eV_per_atom_in_ranges_from_the_fermi_level": {"−1.5 to 0 eV": 0.27, "−0.3 to 0 eV": 0.24, "0 to 0.3 eV": 0.22, "0 to 1.5 eV": 0.21}, "shares_at_the_fermi_level_percent": {"Au 5d": 9, "Cu 3d": 3, "Zn 3d": 1, "the rest": 87}, "states_at_the_fermi_level_per_eV_per_atom_of_its_element": {"Cu 3d": 0.065, "Au 5d": 0.054, "Zn 3d": 0.005}}, "ground_state": {"method": "r²SCAN", "program": "our DFT code", "energy_above_hull_meV_per_atom": 15, "magnetic_order": "none"}, "notes_on_the_results": {"notes": ["Within 1.5 eV of the Fermi level the density of states, per eV and atom and averaged over about 0.1 eV, is highest (0.30) at the lower end of that range. Within 1.5 eV of the Fermi level it is lowest (0.18) at +1.25 eV.", "The rest of the states lies in shells that aren't named, such as most elements' outer s, or in no orbital, as between the atoms. At the Fermi level it is so large that the named shells are a poor description. Most metals' empty p shells aren't projected on, so their neighbours' counts and shares take in part of that weight."]}, "run_times": {"this_property": ["Our DFT code, r²SCAN single point with density of states (10 atoms, 363 k-points, 2,205-point k-mesh for the density of states): 16 s on 16 vCPUs (AMD EPYC)."]}}